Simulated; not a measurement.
{"formula": "V4InGaN2", "space_group": "P-6m2", "property": "orbital make-up of the electronic states", "method": {"name": "r²SCAN, with Löwdin's projections of the states", "program": "our DFT code", "known_error": "In our tests on 61 crystals, our DFT code and VASP agreed within 0.05 eV on a centre and 1 point on a share nine times in ten, but another choice of orbitals often changes a share by 10 to 60% of itself, and typically moves a centre by 0.1 eV, or by 0.3 for an early metal's d and 0.7 for a metal's p."}, "notes": ["Our DFT code projects the states on free atoms' orbitals, made orthogonal by Löwdin's method, and our own script averages over energy, so counts and shares are approximate.", "A shell's centre is the mean energy of the middle 80% of its filled states, over all its element's atoms, and its marks are the means around their 10% and 90% points. Its count includes its share of the bonds, so a formally empty shell has one too.", "What a shell has below the lowest energy that is counted, as in the 2s bands of N, O and F, is left out, so its count can be short.", "Energies are from the Fermi level, and states are counted down to −12 eV, or −17 for In 5s and Ga 4s. A shell may have gaps between its marks, so its centre is a mean and needn't be a level. Weight in a distant band can pull a mark far out, and the centre too.", "Densities of states are of both spins, and are converged to about 5%, except beside narrow peaks and in dips. Those at the Fermi level are averaged over about 0.1 eV, so beside a steep edge they take in its tail.", "The rest of the states lies in shells that aren't named, such as most elements' outer s, or in no orbital, as between the atoms. Most metals' empty p shells aren't projected on, so their neighbours' counts and shares take in part of that weight.", "These states are calculated without spin–orbit coupling, which would split In 5p.", "The remaining notes are on the crystal's structure and ground state.", "r²SCAN can give a metal moments that are too large, or that the real one lacks, and can choose the wrong order."], "caution": "The crystal's structure or ground state is in some doubt; see the notes after the results.", "values": {"filled_shells": {"V 3d": {"electrons_per_atom": 3.7, "centre_eV": -2.45, "lower_mark_eV": -6.4, "upper_mark_eV": -0.4}, "In 5s": {"electrons_per_atom": 1.1, "centre_eV": -6.14, "lower_mark_eV": -9.6, "upper_mark_eV": -2.2}, "In 5p": {"electrons_per_atom": 2.3, "centre_eV": -3.59, "lower_mark_eV": -7.9, "upper_mark_eV": -1.3}, "Ga 4s": {"electrons_per_atom": 1.2, "centre_eV": -6.59, "lower_mark_eV": -9.5, "upper_mark_eV": -3.3}, "Ga 4p": {"electrons_per_atom": 2.3, "centre_eV": -3.28, "lower_mark_eV": -7.7, "upper_mark_eV": -1.3}, "N 2p": {"electrons_per_atom": 4.1, "centre_eV": -6.26, "lower_mark_eV": -7.5, "upper_mark_eV": -4.9}}, "states_at_the_fermi_level_per_eV_per_atom": 0.57, "mean_states_per_eV_per_atom_in_ranges_from_the_fermi_level": {"−1.5 to 0 eV": 0.52, "−0.3 to 0 eV": 0.6, "0 to 0.3 eV": 0.54, "0 to 1.5 eV": 0.7}, "shares_at_the_fermi_level_percent": {"V 3d": 83, "N 2p": 4, "Ga 4p": 4, "In 5p": 4, "In 5s": 1, "Ga 4s": 1, "the rest": 2}, "states_at_the_fermi_level_per_eV_per_atom_of_its_element": {"V 3d": 0.95, "In 5s": 0.06, "In 5p": 0.18, "Ga 4s": 0.026, "Ga 4p": 0.18, "N 2p": 0.1}}, "structure": {"cell": {"a": 3.012, "c": 12.899}, "sites": [["V", "2g", 0, 0, 0.3395], ["V", "2h", "1/3", "2/3", 0.182], ["In", "1a", 0, 0, 0], ["Ga", "1d", "1/3", "2/3", 0.5], ["N", "2i", "2/3", "1/3", 0.2592]], "relaxed_in": "r²SCAN", "starting_structure": "a calculated one from the Open Quantum Materials Database"}, "ground_state": {"method": "r²SCAN", "program": "our DFT code", "energy_above_hull_meV_per_atom": 65, "magnetic_order": "antiferromagnetic", "kind_of_order_is_decided_in_this_method": false}, "notes_on_the_results": {"notes": ["Within 1.5 eV of the Fermi level the density of states, per eV and atom and averaged over about 0.1 eV, is highest (1.24) at +0.55 eV. It stays above half of that from +0.28 to +1.13 eV. Within 1.5 eV of the Fermi level it is lowest (0.28) at +1.30 eV.", "The remaining notes are on the crystal's structure and ground state.", "The magnetic order is undecided, since the lowest states are too close to rank with confidence."]}, "run_times": {"this_property": ["Our DFT code, r²SCAN single point with density of states (16 atoms, 588 k-points, 1,875-point k-mesh for the density of states, spin-polarised): 73 s on 16 vCPUs (AMD EPYC)."]}}